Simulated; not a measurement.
{"formula": "RbKAuAs", "space_group": "Ama2", "property": "Bader charges", "method": {"name": "r²SCAN+rVV10, with Bader's analysis of the density", "program": "our DFT code", "known_error": "In our tests on over 100 crystals, our DFT code's and VASP's mean charges of an element differed by 0.01 e in the median, and by about 0.3 e at most, in perchlorates, where our DFT code's match a calculation with all the electrons."}, "notes": ["A Bader charge is not an oxidation state: in a salt it's usually smaller, and in an alloy it also counts how the atoms share the space.", "Our own script averages the atoms' charges, and gives any maximum of the density on a bond between two like atoms of a non-metal or metalloid to those atoms.", "The values leave out spin–orbit coupling.", "The remaining notes are on the crystal's structure and ground state.", "The gap in r²SCAN+rVV10 is typically 20 to 30% too narrow, by our tests."], "structure": {"cell": {"a": 6.271, "b": 7.652, "c": 10.105}, "sites": [["Rb", "4b", 0.25, 0.1518, 0], ["K", "4b", 0.25, 0.1527, 0.3421], ["Au", "4a", 0, 0, 0.6751], ["As", "4b", 0.25, 0.2545, 0.6686]], "relaxed_in": "r²SCAN+rVV10", "starting_structure": "a calculated one from the Open Quantum Materials Database"}, "values": {"mean_charges_e": {"Rb": 0.73, "K": 0.76, "Au": -0.55, "As": -0.94}, "mean_basin_volumes_Å3": {"Rb": 28.1, "K": 23.1, "Au": 32.7, "As": 37.3}}, "ground_state": {"method": "r²SCAN+rVV10", "program": "our DFT code", "energy_above_hull_meV_per_atom": 6, "magnetic_order": "none"}, "run_times": {"this_property": ["Our DFT code, r²SCAN+rVV10 single point with Bader charges (8 atoms, 150 k-points): 33 s on 4 vCPUs (Intel Xeon)."]}}